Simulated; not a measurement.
{"material": "amorphous SiO₂/largely crystalline HfO₂ with an oxide layer of 50% Ca and 50% La, at 3.6×10¹⁴ cations/cm²", "family": "thinner and thicker dipole layers between amorphous silica and largely crystalline hafnia", "design": {"dopant": "Ca", "codopant": "La", "share": 50, "cations": 4}, "added_cations_1e14_per_cm2": {"Ca": 1.81, "La": 1.81}, "method": "Learned potentials made this structure. NEP89 quenched the two films, and PET-MAD relaxed them, and then, with every mass set to 25 u, melted the middle of the stack at 5000 K, held it at 3200 K for 4.5 ps, cooled it to 1400 K in 9 ps and then to 100 K, and relaxed it. r²SCAN at 500 eV (PAW, Γ point, dipole correction) then relaxed it for up to 12 steps, towards 0.12 eV/Å. Atoms tagged 0 stayed where the potentials put them, and those tagged 2 moved as one body. The undoped stacks' and crystalline oxides' values were calculated beforehand in the DFT code, with the same PAW files. A threshold shift is the vacuum step of a blank, which is the same stack with a layer of HfO₂, less this stack's. The blank's layer has as many cations as this one. What HSE06 adds to the blank is taken from a blank with eight. No cell was tested for whether bonds still join the silica to the hafnia.", "check_against_measurements": "At this dose the method failed its check. With La, Al and Y, mean shifts from the blank were 0.165 V off, where predicting no shift gives 0.166, though the three came out in the measured order. From the stack with no layer, which wasn't the check's zero, they were 0.05 V off. The measured values were interpolated or scaled from other doses, and the other elements and quantities are unchecked at this one. No measured shift was compared for Ca. Measured with La alone, in other stacks: −55 mV for each 10¹⁴/cm² (Suarez-Segovia et al., IEEE Electron Device Letters), and −0.35 V from a cap of unknown dose (Sato et al., VLSI Symposium 2008).", "limits": "There is no silicon channel, gate metal or fixed charge, and the layer was put at the interface by hand. The potentials have no explicit long-range electrostatics. PET-MAD's energies favour large dipoles more than r²SCAN's do, so it probably exaggerates differences between layers. The slab's free faces can set its gap. The melt's height is fixed by an assumed volume for each oxide, which the added thickness mostly repeats.", "note": "This is one small glass. Its step scatters from glass to glass by 0.6 to 1.2 V, depending on the layer, so only the mean of many is a prediction. A state's shares are as the DFT code divides it among the atoms, and another division would give other shares.", "zero_of_the_shifts": "The blank only adds HfO₂ to HfO₂, which should shift nothing, yet its vacuum step lies 0.21 ± 0.05 V from that of the stack with no layer, for an unknown cause. So the zero of these shifts is unsure by about that much, and those from the blank were mostly more negative than the measured ones.", "threshold_shift_of_all_cells_V": {"mean": -0.35, "standard_error": 0.078, "cells": 127, "mean_from_the_stack_with_no_layer": -0.136}, "r2SCAN": {"vacuum_step_hafnia_less_silica_eV": -1.922, "slab_gap_eV": 4.199, "highest_filled_state_shares": {"Si": 0.02, "O": 0.94, "Hf": 0.03, "Ca": 0.02, "La": 0.0}, "lowest_empty_state_shares": {"Si": 0.01, "O": 0.44, "Hf": 0.25, "Ca": 0.01, "La": 0.29}, "threshold_shift_V": 0.482, "largest_force_left_eV_per_angstrom": 0.114, "dopants": {"Ca": {"effective_coordination_number": 4.47, "oxygen_bond_angstrom": 2.319, "share_of_its_oxygens_on_Si": 0.5, "share_of_its_oxygens_on_Hf": 0.75}, "La": {"effective_coordination_number": 4.0, "oxygen_bond_angstrom": 2.354, "share_of_its_oxygens_on_Si": 0.44, "share_of_its_oxygens_on_Hf": 0.56}}, "Si_O_Si_bridges": 43, "oxygens_on_one_Si": 10, "O_O_bonds": 0}, "structure_from_the_learned_potentials": {"cell_angstrom": [10.5, 10.5, 28.0], "elements": "Si Si Si O O Si O Si O O O O O Si O Si O Si O O O Si O O Si O O O O O Si Si Si O Si Si O Si O O O O Si O Si O O O O O Si Si O O O Si Si O O O Si O O Si O O O O O O O O O O Hf O Hf Hf Hf O O Hf O O O O O O Hf Hf O Hf Hf O O Hf Hf O O Hf Hf Hf O O O Hf O Hf O Hf Hf O O O O O Hf O O Hf O O O O O O O O O O Hf O O O O O Hf O O Hf O O O Hf O Ca O O O O Ca La La", "tags": "011111111000010101011101111100100011001111100111110000000001000010010111211122221121122112212122121221212111221211121122111121211211222121222221111111111", "positions_angstrom": [[6.223, 4.49, 6.62], [5.94, 4.511, 9.632], [9.591, 1.693, 10.479], [3.704, 2.294, 12.379], [10.209, 6.371, 14.148], [1.504, 5.338, 10.702], [0.734, 5.242, 9.296], [9.698, 5.399, 12.882], [10.298, 8.982, 11.461], [4.187, 0.811, 5.97], [7.568, 8.087, 6.071], [6.368, 3.982, 8.148], [7.666, 4.291, 5.872], [3.184, 8.052, 11.241], [9.73, 7.758, 7.552], [4.732, 1.035, 12.224], [4.166, 2.169, 8.164], [7.578, 0.588, 12.307], [9.373, 4.705, 7.807], [8.943, 1.454, 11.961], [4.542, 0.085, 13.511], [0.905, 6.008, 15.224], [4.89, 8.663, 6.425], [8.642, 6.455, 12.214], [7.106, 6.14, 11.782], [5.065, 5.869, 9.461], [6.576, 7.444, 11.017], [7.131, 10.292, 10.946], [3.679, 10.112, 8.263], [10.27, 10.38, 7.28], [7.476, 0.123, 9.379], [9.988, 9.17, 8.294], [6.169, 7.696, 6.88], [6.127, 0.39, 8.445], [5.57, 7.385, 9.762], [3.696, 3.604, 11.44], [9.416, 6.224, 5.523], [9.2, 7.764, 6.018], [9.946, 3.24, 10.207], [3.711, 4.81, 12.492], [8.006, 8.488, 18.801], [0.412, 0.747, 10.329], [0.879, 9.667, 10.492], [8.571, 9.499, 8.971], [10.389, 3.931, 8.819], [4.284, 8.261, 10.073], [8.385, 1.47, 9.4], [7.143, 4.895, 10.684], [2.285, 6.744, 10.832], [7.92, 10.198, 13.59], [9.216, 4.729, 6.176], [3.746, 9.859, 6.643], [6.428, 7.874, 8.504], [5.076, 3.48, 6.015], [2.205, 9.547, 6.103], [0.645, 10.102, 5.947], [0.906, 2.618, 6.277], [0.977, 9.071, 8.914], [0.717, 1.18, 5.475], [4.997, 3.496, 10.471], [3.995, 2.358, 6.544], [5.842, 6.102, 6.582], [2.51, 2.918, 6.152], [4.596, 0.791, 8.926], [4.556, 0.736, 10.576], [0.59, 2.769, 7.897], [10.373, 3.712, 5.601], [2.314, 9.425, 11.205], [10.183, 8.895, 5.252], [6.176, 5.832, 13.064], [6.305, 1.649, 12.515], [3.908, 7.8, 12.649], [9.805, 4.644, 20.926], [9.584, 8.812, 16.851], [7.741, 4.504, 17.535], [0.99, 6.03, 19.111], [1.056, 0.508, 21.219], [6.305, 8.417, 22.316], [2.801, 3.17, 22.318], [6.305, 9.891, 20.927], [6.483, 8.792, 16.727], [9.812, 2.174, 18.661], [6.304, 1.918, 20.733], [9.73, 0.994, 16.934], [1.22, 8.543, 18.255], [4.553, 1.874, 22.691], [1.054, 1.879, 22.691], [0.86, 9.835, 15.0], [6.355, 1.854, 18.636], [9.804, 3.172, 22.318], [2.806, 9.894, 20.933], [9.855, 7.379, 18.43], [6.301, 3.169, 22.318], [0.199, 6.398, 16.691], [1.054, 7.127, 22.692], [9.808, 8.421, 22.32], [4.057, 6.146, 13.759], [2.805, 1.921, 20.733], [6.339, 6.046, 17.182], [4.554, 0.507, 21.218], [4.552, 5.755, 21.212], [8.001, 9.937, 17.364], [6.308, 7.167, 20.729], [1.1, 3.137, 18.964], [8.05, 1.874, 22.69], [0.799, 10.1, 16.912], [7.718, 3.68, 15.78], [2.681, 1.779, 18.576], [8.055, 7.124, 22.685], [1.054, 5.76, 21.216], [6.167, 7.56, 18.451], [1.05, 4.321, 22.745], [9.813, 3.83, 17.386], [8.987, 4.08, 13.383], [0.95, 0.667, 19.013], [4.553, 4.315, 22.74], [1.243, 4.621, 17.595], [2.796, 6.061, 17.204], [9.81, 1.923, 20.735], [2.805, 8.419, 22.318], [4.535, 1.02, 19.072], [5.819, 3.581, 17.867], [3.082, 3.465, 17.503], [8.066, 0.63, 19.058], [8.053, 4.316, 22.741], [8.419, 5.966, 18.87], [9.807, 9.893, 20.932], [4.377, 8.547, 18.198], [8.003, 3.104, 18.963], [6.304, 4.641, 20.926], [2.834, 7.408, 18.674], [2.261, 6.643, 14.628], [4.556, 7.122, 22.685], [2.803, 7.17, 20.731], [9.815, 7.173, 20.732], [6.497, 0.883, 16.87], [8.053, 5.756, 21.214], [2.673, 0.537, 16.945], [2.801, 4.643, 20.93], [8.054, 0.505, 21.218], [4.556, 9.564, 22.743], [8.053, 9.565, 22.744], [1.057, 9.569, 22.748], [4.517, 4.943, 17.17], [2.379, 3.951, 10.601], [9.729, 2.96, 15.211], [4.745, 4.933, 15.225], [1.085, 4.402, 15.477], [0.515, 5.223, 11.979], [4.568, 6.067, 19.088], [6.642, 3.78, 13.91], [9.854, 8.867, 13.622], [4.74, 10.221, 15.852]]}, "structure_after_r2SCAN": {"cell_angstrom": [10.5, 10.5, 28.0], "elements": "Si Si Si O O Si O Si O O O O O Si O Si O Si O O O Si O O Si O O O O O Si Si Si O Si Si O Si O O O O Si O Si O O O O O Si Si O O O Si Si O O O Si O O Si O O O O O O O O O O Hf O Hf Hf Hf O O Hf O O O O O O Hf Hf O Hf Hf O O Hf Hf O O Hf Hf Hf O O O Hf O Hf O Hf Hf O O O O O Hf O O Hf O O O O O O O O O O Hf O O O O O Hf O O Hf O O O Hf O Ca O O O O Ca La La", "tags": "011111111000010101011101111100100011001111100111110000000001000010010111211122221121122112212122121221212111221211121122111121211211222121222221111111111", "positions_angstrom": [[6.223, 4.49, 6.62], [6.0, 4.508, 9.631], [9.606, 1.683, 10.474], [3.76, 2.309, 12.352], [10.357, 6.257, 14.0], [1.63, 5.316, 10.599], [0.784, 5.223, 9.242], [9.83, 5.332, 12.719], [10.296, 8.969, 11.401], [4.187, 0.811, 5.97], [7.568, 8.087, 6.071], [6.368, 3.982, 8.148], [7.666, 4.291, 5.872], [3.229, 8.054, 11.215], [9.73, 7.758, 7.552], [4.763, 1.032, 12.167], [4.166, 2.169, 8.164], [7.596, 0.538, 12.286], [9.373, 4.705, 7.807], [8.96, 1.418, 11.962], [4.584, -0.006, 13.364], [1.092, 5.812, 14.993], [4.89, 8.663, 6.425], [8.808, 6.437, 12.068], [7.247, 6.157, 11.707], [5.105, 5.859, 9.532], [6.667, 7.459, 10.986], [7.129, 10.268, 10.927], [3.679, 10.112, 8.263], [10.27, 10.38, 7.28], [7.476, 0.121, 9.366], [9.988, 9.17, 8.294], [6.169, 7.696, 6.88], [6.127, 0.39, 8.445], [5.607, 7.387, 9.775], [3.795, 3.579, 11.356], [9.416, 6.224, 5.523], [9.2, 7.764, 6.018], [9.95, 3.238, 10.208], [3.879, 4.853, 12.316], [8.256, 8.223, 18.501], [0.437, 0.753, 10.337], [0.903, 9.666, 10.477], [8.571, 9.499, 8.971], [10.389, 3.931, 8.819], [4.339, 8.29, 10.065], [8.389, 1.468, 9.407], [7.232, 4.89, 10.647], [2.35, 6.748, 10.759], [7.923, 10.145, 13.572], [9.216, 4.729, 6.176], [3.746, 9.859, 6.643], [6.428, 7.874, 8.504], [5.076, 3.48, 6.015], [2.205, 9.547, 6.103], [0.645, 10.102, 5.947], [0.906, 2.618, 6.277], [0.977, 9.071, 8.914], [0.717, 1.18, 5.475], [5.129, 3.42, 10.448], [3.995, 2.358, 6.544], [5.842, 6.102, 6.582], [2.51, 2.918, 6.152], [4.596, 0.791, 8.926], [4.548, 0.732, 10.553], [0.59, 2.769, 7.897], [10.373, 3.712, 5.601], [2.331, 9.408, 11.2], [10.183, 8.895, 5.252], [6.367, 5.874, 13.03], [6.338, 1.621, 12.482], [3.991, 7.77, 12.602], [10.066, 4.361, 20.606], [9.836, 8.527, 16.54], [7.994, 4.21, 17.233], [1.254, 5.733, 18.814], [1.317, 0.226, 20.899], [6.566, 8.134, 21.996], [3.062, 2.888, 21.998], [6.566, 9.608, 20.607], [6.767, 8.469, 16.402], [10.055, 1.885, 18.339], [6.565, 1.636, 20.414], [9.963, 0.706, 16.625], [1.475, 8.25, 17.941], [4.814, 1.591, 22.371], [1.316, 1.596, 22.372], [1.027, 9.644, 14.7], [6.607, 1.568, 18.33], [10.066, 2.89, 21.999], [3.067, 9.611, 20.613], [10.101, 7.107, 18.152], [6.563, 2.886, 21.998], [0.395, 6.108, 16.475], [1.316, 6.844, 22.372], [10.069, 8.139, 22.0], [4.265, 6.09, 13.652], [3.066, 1.638, 20.413], [6.598, 5.748, 16.854], [4.816, 0.224, 20.898], [4.813, 5.472, 20.892], [8.248, 9.655, 17.052], [6.569, 6.884, 20.409], [1.343, 2.838, 18.646], [8.312, 1.591, 22.37], [1.037, 9.828, 16.609], [7.919, 3.342, 15.507], [2.935, 1.484, 18.26], [8.317, 6.841, 22.365], [1.315, 5.477, 20.896], [6.444, 7.255, 18.12], [1.312, 4.038, 22.425], [10.055, 3.529, 17.059], [9.08, 4.029, 13.181], [1.198, 0.378, 18.694], [4.814, 4.032, 22.42], [1.479, 4.325, 17.289], [3.032, 5.764, 16.917], [10.072, 1.64, 20.415], [3.066, 8.136, 21.998], [4.788, 0.735, 18.76], [6.067, 3.296, 17.589], [3.324, 3.173, 17.198], [8.326, 0.348, 18.749], [8.314, 4.034, 22.421], [8.644, 5.694, 18.58], [10.068, 9.611, 20.612], [4.635, 8.229, 17.833], [8.256, 2.817, 18.657], [6.565, 4.358, 20.606], [3.085, 7.122, 18.359], [2.441, 6.517, 14.486], [4.817, 6.839, 22.365], [3.064, 6.888, 20.412], [10.076, 6.89, 20.412], [6.743, 0.577, 16.588], [8.314, 5.473, 20.894], [2.919, 0.235, 16.65], [3.063, 4.36, 20.61], [8.316, 0.222, 20.899], [4.818, 9.281, 22.423], [8.314, 9.283, 22.424], [1.318, 9.286, 22.428], [4.752, 4.645, 16.905], [2.517, 3.94, 10.467], [9.921, 2.711, 14.84], [4.927, 4.691, 14.968], [1.277, 4.199, 15.153], [0.681, 5.121, 11.89], [4.832, 5.786, 18.774], [6.783, 3.707, 13.701], [9.848, 8.718, 13.531], [4.982, 9.912, 15.568]]}, "run_times": ["melt and quench of 2 cells with the learned potential PET-MAD, 64 runs (153 atoms): 2,078 to 5,791 s each on 4 vCPUs (AMD EPYC, Intel Xeon).", "r²SCAN relaxation, 127 runs (153 atoms): 92 to 796 s each on 16 vCPUs (AMD EPYC, Intel Xeon).", "HSE06 single point, 4 runs (153 atoms): 467 to 1,190 s each on 16 vCPUs (AMD EPYC, Intel Xeon)."]}